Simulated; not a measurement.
{"formula": "Co3Ni", "space_group": "P2_1/m", "property": "magnetocrystalline anisotropy and orbital moments", "method": {"name": "r²SCAN with spin–orbit coupling, in the projected form, by second variation, summed by tetrahedra, without the spins' canting", "program": "dft", "known_error": "On 20 ferromagnetic metals in our tests, given their measured structures and orders, it had the measured easy direction for 16 and the anisotropy constant within a factor of two for 10, but another order can reverse its sign. r²SCAN has no unique form for spins that can tilt. On 60 random magnets with small cells, in the DFT code but with smearing, older PAW data and coarser k-meshes, the spin–orbit part in its multicollinear form, which we trust less, differed from the projected form's by a median of 21%, and had the other sign for 6."}, "notes": ["The anisotropy field is 2K/M, the magnetic hardness is √(K/μ₀M²), and the bound on the energy product is for a coercivity as large as that field.", "The anisotropy is for 0 K, and includes the dipolar energy. We haven't tested the orbital moments against measurements.", "An element's sites are numbered as they come in the structure.", "The remaining notes are on the crystal's structure and ground state.", "r²SCAN puts the magnetic metals Cr, Fe and Co too low in energy beside many of their compounds, so one that has been made can seem unstable, most of all where that element is among its competing phases.", "r²SCAN can give a metal moments that are too large, or that the real one lacks, and can choose the wrong order."], "caution": "The crystal's structure or ground state is in some doubt; see the notes after the results.", "structure": {"cell": {"a": 4.282, "b": 3.986, "c": 4.966, "beta": 90.17}, "sites": [["Co", "2e", 0.0794, 0.25, 0.1249], ["Co", "2e", 0.5824, 0.25, 0.3758], ["Co", "2e", 0.5836, 0.25, 0.8744], ["Ni", "2e", 0.0811, 0.25, 0.6226]], "relaxed_in": "r²SCAN", "starting_structure": "a calculated one from the Alexandria database"}, "values": {"anisotropy_constant_MJ_per_m3": 0.3, "anisotropy_energy_meV_per_magnetic_atom": 0.02, "easy_axis": "[2 0 −1]", "hard_axis": "[203]", "direction_is_clear_of_the_k_point_error": true, "anisotropy_field_T": 0.45, "magnetic_hardness_parameter": 0.37, "bound_on_the_energy_product_kJ_per_m3": 436, "spin_magnetisation_T": 1.67, "orbital_moments_μB": {"spins along [2 0 −1]": {"Co1": 0.078, "Co2": 0.08, "Co3": 0.076, "Ni": 0.042}, "spins along b": {"Co1": 0.078, "Co2": 0.081, "Co3": 0.081, "Ni": 0.04}}}, "ground_state": {"method": "r²SCAN", "program": "dft", "energy_above_hull_meV_per_atom": 21, "magnetic_order": "ferromagnetic"}, "notes_on_the_results": {"notes": ["Spin–orbit coupling is added to the collinear state by second variation. In r²SCAN the spin moments within atomic spheres are Co1 1.94, Co2 1.95, Co3 1.90, Ni 0.77 μB. The magnetic atoms are taken to be those of Co1, Co2, Co3 and Ni.", "The easiest direction is [2 0 −1]. Spins along b cost 0.0198 meV per magnetic atom more, and along [203], the hardest, 0.0377. The barrier between the first two is K = 0.299 MJ/m³, to within about 0.025 from the k-points and how they are summed.", "In meV per magnetic atom, the energy along b less that along [2 0 −1] is made of +0.0200 from spin–orbit coupling in second variation with smearing, +0.0022 from removing the smearing and −0.0025 from the dipolar fields between the atoms (without a sample's shape). Half the change in each element's spin–orbit energy is Co +0.0226, Ni −0.0021. That splits what two elements cause together equally between them, and would add up to the first part if second order were exact.", "Orbital moments are means over a site's atoms, projected on orthogonalised (Löwdin) atomic orbitals, in second variation, and positive where parallel to the atom's spin.", "The dipolar part is summed over the spin density of the run without spin–orbit coupling. It leaves out each atom's field on itself, taking an atom to be all the points that lie nearest to it.", "In its projected form, r²SCAN sees the spin density only along the direction that is being tested, so a tilt of the spins away from that direction has no exchange field. Symmetry lets the spins cant when they lie along some of these directions. The projected form leaves out the energy of that canting, which can exceed the whole anisotropy, and reverse its sign.", "The finest k-mesh has 3,600 points. The directions' energies are summed on it by tetrahedra, which have no smearing but converge more slowly with the k-mesh. The density, the spin and orbital moments and the elements' shares have a Gaussian smearing of 0.1 eV. The PAW data and the cutoff, of 561 eV, are the defaults of the DFT code.", "The remaining notes are on the crystal's structure and ground state.", "The crystal lies 21 meV per atom above another structure of this formula, one from the Materials Project in space group P6_3/mmc."]}, "run_times": {"this_property": ["r²SCAN single point (8 atoms, 450 k-points, spin-polarised): 41 s on 8 vCPUs (Intel Xeon).", "NumPy and SciPy, dipolar sum over the spin density: 4 s on 8 vCPUs (Intel Xeon).", "r²SCAN single point with force-theorem magnetic anisotropy, continued from the converged state (8 atoms, 450 k-points, 3,600-point k-mesh for the non-self-consistent bands, spin-polarised): 8.4 min on 8 vCPUs (Intel Xeon).", "Together these used 73 vCPU-minutes."]}}